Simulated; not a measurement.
{"formula": "Li3Ba2US6", "space_group": "C2/m", "property": "band gap", "method": {"name": "HSE06, without phonons or spin–orbit coupling", "program": "dft", "known_error": "We have no test on such magnets, and in our tests on four magnetic dioxides of actinides HSE06 missed the measured gap by 0.3 eV on average."}, "notes": ["Whether the gap is direct is judged in the zone of the magnetic cell, which is twice as large as the crystal's primitive cell and folds its bands.", "Spin–orbit coupling, which is left out, splits a partly filled f shell, and may change this gap markedly.", "The remaining notes are on the crystal's structure and ground state.", "A partly filled 5f shell has several states in r²SCAN, and a calculation can end in one that is up to 0.1 eV per atom above the lowest, with another gap and another ranking of the magnetic orders.", "The ground state's moments on uranium are the spins alone, without the orbital moments that spin–orbit coupling brings. The real moments on uranium, and their order, may be quite different, or they may vanish.", "r²SCAN puts the filled 5f levels of uranium too high and the empty ones too low, so the real gap may be much wider than r²SCAN's.", "r²SCAN+rVV10 can choose the wrong magnetic order, or give one to a crystal that really has none."], "structure": {"cell": {"a": 7.198, "b": 13.659, "c": 6.373, "beta": 110.41}, "sites": [["Li", "2a", 0, 0, 0], ["Li", "4g", 0, 0.3918, 0], ["Ba", "4h", 0, 0.176, 0.5], ["U", "2d", 0, 0.5, 0.5], ["S", "4i", 0.2629, 0, 0.7315], ["S", "8j", 0.217, 0.3634, 0.7677]], "relaxed_in": "r²SCAN+rVV10", "starting_structure": "a calculated one from the Alexandria database"}, "values": {"band_gap_eV": 2.81, "gap_type": "direct", "least_direct_gap_eV": 2.81, "band_gap_with_spin_orbit_eV": null}, "ground_state": {"method": "r²SCAN+rVV10", "program": "dft", "energy_above_hull_meV_per_atom": 65, "band_gap_eV": 1.53, "band_gap_with_spin_orbit_eV": 1.28, "magnetic_order": "antiferromagnetic"}, "notes_on_the_results": {"notes": ["HSE06 with spin–orbit coupling isn't set up here for magnets. The change that the coupling makes in r²SCAN+rVV10 would leave a gap of 2.56 eV, but what it does to this partly filled shell there needn't hold in HSE06."]}, "run_times": {"this_property": ["HSE06 single point with band energies, 2 runs (24 atoms, 12 k-points, bands at 4 k-points, spin-polarised): 10 to 16 min each on 16 vCPUs (Intel Xeon).", "PBEsol+U single point, 2 runs (24 atoms, 9 k-points, spin-polarised): 31 to 59 s each on 4 vCPUs (Intel Xeon).", "PBEsol+U search for the lowest filling of the orbitals (24 atoms, 9 k-points, spin-polarised, light settings): 37 s on 4 vCPUs (Intel Xeon).", "Together these used 7.1 vCPU-hours."]}}